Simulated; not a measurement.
{"formula": "NaCaSb", "space_group": "P-62m", "property": "effective masses", "method": {"name": "r²SCAN+rVV10 without spin–orbit coupling or phonons, as the bare bands' conductivity masses, averaged over each edge's carriers at 300 K", "program": "The DFT code and BoltzTraP2 26.3.1", "known_error": "In our tests against HSE06 with spin–orbit coupling, r²SCAN's mean masses were 8% off for the electrons of 12 semiconductors and 13% off for the holes of nine, which were mostly too light."}, "notes": ["A carrier's mass is the harmonic mean over directions.", "The distance to the next band is the least at one k-point, among the states within 0.1 eV of the edge.", "Spin–orbit coupling on its heavy atoms can change the masses markedly.", "The remaining notes are on the crystal's structure and ground state.", "The gap in r²SCAN+rVV10 is typically 20 to 30% too narrow, by our tests.", "With spin–orbit coupling a gap in r²SCAN+rVV10 is usually too narrow, so it needn't be nearer the real one than the gap without."], "structure": {"cell": {"a": 7.962, "c": 4.675}, "sites": [["Na", "3f", 0.2433, 0, 0], ["Ca", "3g", 0.5844, 0, 0.5], ["Sb", "1b", 0, 0, 0.5], ["Sb", "2c", "1/3", "2/3", 0]], "relaxed_in": "r²SCAN+rVV10", "starting_structure": "a calculated one from the Open Quantum Materials Database"}, "values": {"electron_mass_mₑ": 0.35, "electron_masses_by_direction_mₑ": {"in the ab plane": 0.7, "along c": 0.17}, "electron_density_of_states_mass_mₑ": 0.61, "effective_density_of_conduction_states_at_300_K_per_cm3": 1.2e+19, "conduction_bottom_at": "Γ", "distance_to_the_next_conduction_band_eV": 0.0, "hole_mass_mₑ": 0.54, "hole_masses_by_direction_mₑ": {"in the ab plane": 1.9, "along c": 0.22}, "hole_density_of_states_mass_mₑ": 0.83, "effective_density_of_valence_states_at_300_K_per_cm3": 1.9e+19, "valence_top_at": "Γ", "distance_to_the_next_valence_band_eV": 0.15}, "ground_state": {"method": "r²SCAN+rVV10", "program": "dft", "energy_above_hull_meV_per_atom": 0, "magnetic_order": "none"}, "run_times": {"this_property": ["r²SCAN+rVV10 single point with band energies (9 atoms, 45 k-points, bands at 30 k-points): 17 s on 4 vCPUs (AMD EPYC).", "r²SCAN+rVV10 single point with band energies, 5 runs (9 atoms, 45 k-points): from 8 s (bands at 166 k-points) to 22 s (bands at 320 k-points) on 16 vCPUs (AMD EPYC), summing to 74 s.", "BoltzTraP2, band interpolation and Boltzmann transport (9 atoms, 5 bands, 395 irreducible k-points): 16 s on 4 vCPUs (AMD EPYC).", "Together these used 22 vCPU-minutes."]}}